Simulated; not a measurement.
{"formula": "RbBO2", "space_group": "R-3c", "property": "Seebeck coefficient against doping and temperature", "of": {"carriers": "holes"}, "method": {"name": "Boltzmann equation at a constant relaxation time, on HSE06's bands with spin–orbit coupling, as our own script fitted them to its levels and r²SCAN's", "program": "The DFT code and BoltzTraP2 26.3.1", "known_error": "In our only tests with gaps over 1 eV in r²SCAN, on three oxides and TiCoSb, whose gaps reach 2.2 eV, it fell short of all 14 measured coefficients, typically by a third."}, "notes": ["BoltzTraP2 interpolated the bands from 55 k-points that symmetry leaves distinct, and misses further points near the edges by about 2 meV.", "Each mass is that of one parabolic band with as many holes and the same conductivity or Seebeck coefficient.", "The values without an axis are for grains of all orientations side by side.", "While one sign of carrier conducts, the coefficient depends on how the relaxation time changes with energy, and not on its length. The second set of values has scattering in proportion to the density of states, which in doped crystals missed measurements by more, nearly always falling short, and sometimes had the wrong sign.", "Doping only moves the Fermi level in the static crystal's bands, which is crude at 10²¹ per cm³. Phonon drag and polarons are left out, and whether the crystal can be so doped or so heated isn't calculated.", "The remaining notes are on the crystal's structure and ground state.", "The gap in r²SCAN is typically 20 to 30% too narrow, by our tests."], "caution": "Some of these results are doubtful; see the notes after them.", "values": {"net_doping_per_cm3": [1e+18, 1e+19, 1e+20, 1e+21], "seebeck_coefficient_microvolt_per_K": {"300 K": [735, 537, 341, 161], "600 K": [795, 597, 398, 199], "900 K": [805, 607, 408, 205]}, "seebeck_coefficient_with_scattering_by_density_of_states_microvolt_per_K": {"300 K": [646, 447, 252, 85], "600 K": [755, 557, 359, 169], "900 K": [788, 590, 392, 194]}, "seebeck_coefficient_by_axis_microvolt_per_K": {"a": {"300 K": [729, 531, 335, 153], "600 K": [791, 592, 394, 195], "900 K": [802, 604, 405, 202]}, "c": {"300 K": [775, 577, 382, 204], "600 K": [817, 619, 420, 218], "900 K": [819, 620, 421, 217]}}, "conductivity_over_relaxation_time_1e18_per_ohm_m_s": {"300 K": [0.0027, 0.027, 0.26, 2.0], "600 K": [0.0015, 0.015, 0.14, 1.3], "900 K": [0.0011, 0.011, 0.11, 0.98]}, "conductivity_over_relaxation_time_by_axis_1e18_per_ohm_m_s": {"a": {"300 K": [0.0036, 0.035, 0.34, 2.6], "600 K": [0.0018, 0.018, 0.18, 1.6], "900 K": [0.0013, 0.013, 0.13, 1.2]}, "c": {"300 K": [0.001, 0.01, 0.1, 0.88], "600 K": [0.00072, 0.0072, 0.071, 0.68], "900 K": [0.00057, 0.0057, 0.056, 0.53]}}, "fermi_level_below_the_valence_band_top_eV": {"300 K": [-0.16, -0.1, -0.04, 0.02], "600 K": [-0.39, -0.27, -0.15, -0.03], "900 K": [-0.63, -0.45, -0.27, -0.08]}, "conductivity_mass_in_electron_masses": {"300 K": [10, 10, 11, 14], "600 K": [19, 19, 19, 22], "900 K": [26, 26, 27, 29]}, "seebeck_mass_in_electron_masses": {"300 K": [6.5, 6.5, 6.6, 6.8], "600 K": [5.2, 5.2, 5.1, 4.7], "900 K": [3.7, 3.7, 3.7, 3.3]}, "highest_power_factor_over_relaxation_time_1e10_W_per_m_K2_s": {"300 K": 5.3, "600 K": 5.2, "900 K": 4.1}, "doping_at_that_power_factor_per_cm3": {"300 K": 8e+20, "600 K": 1e+21, "900 K": 1e+21}, "seebeck_coefficient_at_that_power_factor_microvolt_per_K": {"300 K": 180, "600 K": 199, "900 K": 205}, "gap_of_these_bands_eV": 5.72}, "structure": {"cell": {"a": 13.178, "c": 7.719}, "sites": [["Rb", "18e", 0.4388, 0, 0.25], ["B", "18e", 0.1097, 0, 0.25], ["O", "18e", 0.2096, 0, 0.25], ["O", "18e", 0.8952, 0, 0.25]], "relaxed_in": "r²SCAN", "starting_structure": "a measured one from the Crystallography Open Database"}, "ground_state": {"method": "r²SCAN", "program": "dft", "energy_above_hull_meV_per_atom": 0, "magnetic_order": "none"}, "notes_on_the_results": {"notes": ["The holes are so heavy that they may hop rather than move in bands, which the calculation assumes.", "The bands are r²SCAN's, corrected by a fit to HSE06's own levels at 36 k-points. Near the edges the fit misses a point that is left out of it by about 4 meV, on average.", "The bands have a gap of 5.72 eV, against a gap of 4.56 eV in r²SCAN with spin–orbit coupling.", "Within 0.3 eV of their top, the valence bands have maxima at Γ (one valley), at the zone-boundary point k = (0, 1, 0.5) (one valley, 0.04 eV lower) and at the zone-boundary point k = (0, 1, 0.5) (one valley, 0.07 eV lower). Here k is in the reciprocal axes of the conventional cell. Valleys with a barrier of under 15 meV between them count as one.", "The highest power factor is sought among the dopings of 10¹⁷ to 10²¹ per cm³ that give the coefficient the carriers' own sign, and leave the Fermi level within 0.5 eV of the gap. At 600 and 900 K it is still rising at one of those limits."]}, "run_times": {"this_property": ["r²SCAN+SOC single point with band energies, 4 runs (24 atoms, 3×3×3 k-mesh): from 10 s (bands at 6 k-points) to 29 s (bands at 46 k-points) on 16 vCPUs, summing to 73 s.", "Gaussian-process model of a hybrid's correction to the bands, 3 runs: 1 s each on 4 vCPUs (Intel Xeon), summing to 3 s.", "HSE06+SOC single point with band energies, 5 runs (24 atoms, 3×3×3 k-mesh, bands at 6 k-points, light settings): 88 s to 3.0 min each on 32 vCPUs, summing to 11 min.", "BoltzTraP2, band interpolation and Boltzmann transport (24 atoms, 13 bands, 55 irreducible k-points): 4 s on 4 vCPUs (Intel Xeon).", "BoltzTraP2, band interpolation and search for valleys (24 atoms, 13 bands, 55 irreducible k-points): 2 s on 4 vCPUs (Intel Xeon).", "Together these used 6.2 vCPU-hours."]}}